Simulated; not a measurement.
{"formula": "VRuP", "space_group": "Pnma", "property": "electric field gradients and quadrupole couplings", "method": {"name": "r²SCAN", "program": "dft", "known_error": "In our tests on 74 crystals, none a known magnet or with a U, 83 quadrupole couplings lay typically 10% from the measured ones, but small ones can be far off, and in four salts with nearly degenerate d orbitals Fe's Mössbauer splittings were mostly 1.6 to 3 times too large."}, "notes": ["The gradients are for atoms at rest. Vzz is the tensor's principal value of largest size. A coupling is the size of eQVzz/h, for the isotope's tabulated quadrupole moment Q (Stone, IAEA, INDC(NDS)-0833, 2021).", "The gradients are those of the magnetic state, whose order, uneven filling of the orbitals or slight distortion can give a site a gradient or an asymmetry that the structure's symmetry forbids. Where it makes a site's atoms differ, the largest is given. An NQR line leaves out the hyperfine field of that order, which would split it.", "The remaining notes are on the crystal's structure and ground state.", "r²SCAN can give a metal moments that are too large, or that the real one lacks, and can choose the wrong order.", "r²SCAN's large moments on V made several metals' volumes over 5% too large in our tests."], "caution": "Some of these results are doubtful; see the notes after them.", "values": {"sites": {"V": {"Vzz_1e21_V_per_m2": 3.02, "asymmetry": 0.74, "Vzz_axis": "towards a neighbouring Ru", "isotope": "51V", "quadrupole_coupling_size_MHz": 3.8, "highest_NQR_line_MHz": 0.768}, "Ru": {"Vzz_1e21_V_per_m2": -2.12, "asymmetry": 0.33, "isotope": "101Ru", "quadrupole_coupling_size_MHz": 23.6, "highest_NQR_line_MHz": 6.92}, "P": {"Vzz_1e21_V_per_m2": -1.97, "asymmetry": 0.89}}}, "structure": {"cell": {"a": 6.041, "b": 3.812, "c": 6.903}, "sites": [["V", "4c", 0.0249, 0.25, 0.1741], ["Ru", "4c", 0.1539, 0.25, 0.5588], ["P", "4c", 0.2698, 0.25, 0.8759]], "relaxed_in": "r²SCAN", "starting_structure": "a calculated one, made by putting other elements into a structure from the Materials Project or the Crystallography Open Database and relaxing it with the learned potential PET-OMat"}, "ground_state": {"method": "r²SCAN", "program": "dft", "energy_above_hull_meV_per_atom": 0, "magnetic_order": "antiferromagnetic"}, "notes_on_the_results": {"notes": ["By Löwdin's projections, V's d orbitals hold 3.93 electrons, and dxy + dx²−y² − (dxz + dyz)/2 − dz² is +0.17, with z along the axis of Vzz. These counts move charge from anions to cations, so they compare only between sites with like neighbours, and to about 0.03 electron. A positive imbalance makes Vzz more positive, but uneven p orbitals, which aren't counted, often outweigh it.", "At Ru and P, a coarser mesh of k-points may change the gradient by up to a quarter, or by 0.04 × 10²¹ V/m² where it is small.", "Where the asymmetry is near 1, Vzz's sign and axis say little."]}, "run_times": {"this_property": ["r²SCAN single point with electric field gradients, 2 runs (12 atoms, spin-polarised): 58 s (540 k-points) and 88 s (1,176 k-points) on 16 vCPUs (AMD EPYC).", "r²SCAN single point (12 atoms, 540 k-points, spin-polarised): 75 s on 16 vCPUs (AMD EPYC).", "Together these used 59 vCPU-minutes."]}}